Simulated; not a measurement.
{"formula": "Pb3Ga3SbSi2O14", "space_group": "P321", "property": "relaxed structure and formation energy", "method": {"name": "r²SCAN", "program": "dft", "known_error": "On oxides and halides in our tests, it missed measured formation enthalpies by 0.07 eV per atom and volumes by 1% on average. Its competing phases and elements may have used any of our builds. Put on one zero, their energies agreed within 0.13 meV per atom in nine of ten, but about one magnetic run in fifty ended in another state."}, "notes": ["The values with spin–orbit coupling rest on a further run, with no atom moved. All the others leave it out. In our tests on four compounds of Pb, formation energies lay 0.12 eV per atom below measured enthalpies on average without the coupling, and 0.03 below with it.", "The hull is built from a list of measured and predicted phases of these elements, in the same method. Most of those were relaxed by a learned potential and then loosely by DFT, which in a few left the potential's cell as it was.", "Without spin–orbit coupling, which lowers free atoms of Tl, Pb, Bi and Po, the cohesive energy is too high.", "A label such as O1 counts that element's sites, in the structure's order.", "Our list of phases has no other structure of this formula, so none was compared.", "The gap in r²SCAN is typically 20 to 30% too narrow, by our tests.", "With spin–orbit coupling a gap in r²SCAN is usually too narrow, so it needn't be nearer the real one than the gap without."], "caution": "Some of these results are doubtful; see the notes after them.", "values": {"formation_energy_eV_per_atom": -2.098, "energy_above_hull_meV_per_atom": 0, "cohesive_energy_eV_per_atom": 5.08, "band_gap_eV": 3.42, "gap_is_direct": false, "least_direct_gap_eV": 3.65, "density_g_per_cm3": 6.63, "volume_Å3_per_atom": 13.42, "magnetic_order": "none", "formation_energy_with_spin_orbit_eV_per_atom": -2.05, "band_gap_with_spin_orbit_eV": 3.15, "least_direct_gap_with_spin_orbit_eV": 3.38, "dimensions_of_bonding": 3, "is_polar": false, "nearest_neighbours_Å": {"Si–O": 1.6, "Ga–O": 1.84, "Sb–O": 1.98, "Pb–O": 2.5}, "neighbours": {"Pb": "8 O at 2.50 to 2.91 Å", "Ga": "4 O (2 at 1.84 and 2 at 1.85 Å) [GaO₄ tetrahedron, angles 104 to 128°]", "Sb": "6 O at 1.98 Å [SbO₆ octahedron, angles 86 to 97°]", "Si": "4 O (1 at 1.60 and 3 at 1.65 Å) [SiO₄ tetrahedron, angles 105 to 114°]", "O1": "1 Si at 1.60 Å and 3 Pb at 2.72 Å", "O2": "1 Ga at 1.84 Å, 1 Sb at 1.98 Å (Ga–O–Sb 120°) and 1 Pb at 2.50 Å", "O3": "1 Si at 1.65 Å, 1 Ga at 1.85 Å (Si–O–Ga 131°) and 2 Pb at 2.67 and 2.91 Å"}, "shortest_distances_of_other_pairs_Å": {"Ga–Si": 3.18, "Ga–Sb": 3.31, "Pb–Si": 3.47, "Pb–Sb": 3.55, "Ga–Ga": 3.67, "Pb–Ga": 3.71}, "lowest_mixture_of_other_formulas": [{"formula": "Pb2Ga2Si2O9", "space_group": "Pbcn", "share_of_atoms": 0.652, "formation_energy_eV_per_atom": -2.286, "structure_is_by_analogy": true}, {"formula": "Pb4GaSb3O13", "space_group": "R3m", "share_of_atoms": 0.183, "formation_energy_eV_per_atom": -1.579, "structure_is_from": "the Materials Project"}, {"formula": "Ga2O3", "space_group": "C2/m", "share_of_atoms": 0.087, "formation_energy_eV_per_atom": -2.087, "structure_is_from": "the Materials Project"}, {"formula": "PbSb2O6", "space_group": "P-31m", "share_of_atoms": 0.078, "formation_energy_eV_per_atom": -1.552, "structure_is_from": "the Materials Project"}], "energy_above_that_mixture_meV_per_atom": -16}, "structure": {"cell": {"a": 8.362, "c": 5.095}, "sites": [["Pb", "3e", 0.4248, 0, 0], ["Ga", "3f", 0.7469, 0, 0.5], ["Sb", "1a", 0, 0, 0], ["Si", "2d", "1/3", "2/3", 0.4724], ["O", "2d", "1/3", "2/3", 0.7867], ["O", "6g", 0.0938, 0.2198, 0.7706], ["O", "6g", 0.173, 0.7013, 0.3426]], "relaxed_in": "r²SCAN", "before_relaxation": {"source": "a calculated one from the Materials Cloud three-dimensional crystals database, as copied in the data set Massive Atomic Diversity", "space_group": "P321", "cell": {"a": 8.338, "c": 5.102}, "sites": [["Pb", "3e", 0.4275, 0, 0], ["Ga", "3f", 0.7487, 0, 0.5], ["Sb", "1a", 0, 0, 0], ["Si", "2d", "1/3", "2/3", 0.4707], ["O", "2d", "1/3", "2/3", 0.7868], ["O", "6g", 0.0906, 0.2211, 0.7687], ["O", "6g", 0.1708, 0.6996, 0.338]]}}, "notes_on_the_results": {"notes": ["A learned potential took the relaxation's first steps, and DFT finished it. Its relaxation looked for no distortion of lower symmetry, except any that an order of spins or orbitals brings. A separate calculation of its harmonic phonons, in the same method, gave an imaginary mode. That may mean that the crystal would distort at 0 K. These values are for the structure as given.", "Through its 8 O, Pb shares edges with 4 Pb, 1 Sb and 2 Si, and corners with 6 Ga and 2 Si. Through its 4 O, Ga shares corners with 6 Pb, 2 Sb and 2 Si. Through its 6 O, Sb shares edges with 3 Pb, and corners with 6 Ga. Through its 4 O, Si shares edges with 3 Pb, and corners with 3 Pb and 3 Ga.", "The formation energy is relative to fcc Pb, α-Ga, rhombohedral Sb, diamond Si and O₂ molecules.", "No moments survive from a start with parallel spins.", "The band gap is indirect, from a point near k = (0, 0, 0.2) to A. The least direct gap lies at a point near k = (0, 0, 0.43). Here k is in the reciprocal axes of the conventional cell."]}, "run_times": {"relaxation_and_ground_state": ["The learned potential PET-MAD, first guess at the structure, which DFT may not use (23 atoms): 11 s on 4 vCPUs (Intel Xeon).", "r²SCAN single point, 3 runs (23 atoms): from 16 s (36 k-points) to 52 s (36 k-points, spin-polarised) on 4 vCPUs (AMD EPYC), summing to 1.7 min.", "r²SCAN relaxation (23 atoms, 36 k-points, 5 steps): 13 s on 16 vCPUs (AMD EPYC).", "r²SCAN single point with band energies, 2 runs (23 atoms, 36 k-points): 12 s (bands at 38 k-points) and 16 s (bands at 59 k-points) on 16 vCPUs (AMD EPYC).", "r²SCAN+SOC single point with band energies, 2 runs (23 atoms, 36 k-points): 25 s (with a search for the band edges over many further k-points) and 27 s (bands at 11 k-points) on 16 vCPUs (AMD EPYC).", "Together these used 32 vCPU-minutes."]}}